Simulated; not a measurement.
{"formula": "Au5Al4", "space_group": "Immm", "property": "electric field gradients and quadrupole couplings", "method": {"name": "r²SCAN", "program": "dft", "known_error": "These runs use's own PAW data, which differ from the ground state's."}, "notes": ["The gradients are for atoms at rest. Vzz is the tensor's principal value of largest size. A coupling is the size of eQVzz/h, for the isotope's tabulated quadrupole moment Q (Stone, IAEA, INDC(NDS)-0833, 2021). A site's number counts its element's sites in the structure's order.", "Spin–orbit coupling is left out, which can move the gradients at and beside Au. In our tests it moved some heavy elements' by next to nothing, and Bi's in Bi₂Se₃ by over half."], "caution": "Some of these results are doubtful; see the notes after them.", "values": {"sites": {"Au1": {"Vzz_1e21_V_per_m2": -23.0, "asymmetry": 0.27, "Vzz_axis": "along b (towards a neighbouring Au)", "isotope": "197Au", "quadrupole_coupling_size_MHz": 304, "highest_NQR_line_MHz": 154}, "Au2": {"Vzz_1e21_V_per_m2": -20.8, "asymmetry": 0.21, "Vzz_axis": "along b (towards a neighbouring Au)", "isotope": "197Au", "quadrupole_coupling_size_MHz": 275, "highest_NQR_line_MHz": 138}, "Au3": {"Vzz_1e21_V_per_m2": -25.5, "asymmetry": 0.3, "Vzz_axis": "along b", "isotope": "197Au", "quadrupole_coupling_size_MHz": 338, "highest_NQR_line_MHz": 171}, "Al": {"Vzz_1e21_V_per_m2": -1.55, "asymmetry": 0.15, "isotope": "27Al", "quadrupole_coupling_size_MHz": 5.5, "highest_NQR_line_MHz": 1.64}}}, "structure": {"cell": {"a": 3.274, "b": 8.279, "c": 10.952}, "sites": [["Au", "2a", 0, 0, 0], ["Au", "4g", 0, 0.3359, 0], ["Au", "4i", 0, 0, 0.2931], ["Al", "8l", 0, 0.3177, 0.3453]], "relaxed_in": "r²SCAN", "starting_structure": "a calculated one from the Alexandria database"}, "ground_state": {"method": "r²SCAN", "program": "dft", "energy_above_hull_meV_per_atom": 88, "magnetic_order": "none"}, "notes_on_the_results": {"notes": ["By Löwdin's projections in the DFT code, Au1's d orbitals hold 9.59 electrons, and dxy + dx²−y² − (dxz + dyz)/2 − dz² is +0.01, with z along the axis of Vzz; Au2's d orbitals hold 9.65 electrons, and dxy + dx²−y² − (dxz + dyz)/2 − dz² is +0.01, with z along the axis of Vzz; Au3's d orbitals hold 9.59 electrons, and dxy + dx²−y² − (dxz + dyz)/2 − dz² is +0.07, with z along the axis of Vzz. These counts move charge from anions to cations, so they compare only between sites with like neighbours, and to about 0.03 electron. A positive imbalance makes Vzz more positive, but uneven p orbitals, which aren't counted, often outweigh it.", "The gradient at Au1, Au2 and Au3 is less sure than the known error says. Those of linear gold(I) were 11 to 38% too small, and those of square-planar gold(III) up to 1.9 mm/s off, most of all where the measured one is near zero.", "At Al, a coarser mesh of k-points may change the gradient by up to a quarter, or by 0.04 × 10²¹ V/m² where it is small."]}, "run_times": {"this_property": ["r²SCAN single point with electric field gradients (9 atoms, 3,000 k-points): 2.1 min on 4 vCPUs (Intel Xeon).", "r²SCAN single point with electric field gradients on a coarser k-mesh as a check (9 atoms, 1,280 k-points): 31 s on 4 vCPUs (Intel Xeon).", "r²SCAN single point (9 atoms, 648 k-points): 26 s on 4 vCPUs (AMD EPYC).", "Together these used 12 vCPU-minutes."]}}